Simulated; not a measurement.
{"formula": "C11H15N5O3", "space_group": "P-1", "property": "spin–orbit splittings at the band edges", "method": {"name": "r²SCAN with spin–orbit coupling", "program": "dft", "known_error": "In our tests on 11 semiconductors with no atom heavier than tellurium, r²SCAN's split-off energies were typically 5% under the measured ones (in Carrier and Wei, arXiv:cond-mat/0403409), while its gaps are usually too narrow, and its spin splittings have had only one test against measurement (Sakano et al., arXiv:1205.3005)."}, "notes": ["The bands, and so the gap, were made self-consistent with spin–orbit coupling, with no atom moved.", "The crystal has an inversion, which with time reversal keeps every level twofold, so no band's spins are split.", "Coordinates of k are in the reciprocal axes of the conventional cell.", "The remaining notes are on the crystal's structure and ground state.", "In a crystal of molecules, the gap in r²SCAN+rVV10 was typically 35 to 45% narrower than by G₀W₀ in our tests."], "structure": {"cell": {"a": 6.886, "b": 9.47, "c": 9.612, "alpha": 91.03, "beta": 107.51, "gamma": 94.2}, "sites": [["C", "2i", 0.0978, 0.0468, 0.178], ["C", "2i", 0.1143, 0.4869, 0.8361], ["C", "2i", 0.1519, 0.1535, 0.4258], ["C", "2i", 0.165, 0.3913, 0.9472], ["C", "2i", 0.224, 0.1378, 0.5763], ["C", "2i", 0.2339, 0.9117, 0.3893], ["C", "2i", 0.3026, 0.0133, 0.6368], ["C", "2i", 0.2885, 0.4422, 0.084], ["C", "2i", 0.3198, 0.6754, 0.9981], ["C", "2i", 0.3677, 0.582, 0.1121], ["C", "2i", 0.3783, 0.7672, 0.5924], ["H", "2i", 0.0553, 1.0068, 0.8655], ["H", "2i", 0.0617, 0.465, 0.3638], ["H", "2i", 0.0943, 0.6401, 0.3155], ["H", "2i", 0.0929, 0.1578, 0.1516], ["H", "2i", 0.1021, 0.2823, 0.9247], ["H", "2i", 0.1312, 0.6945, 0.7868], ["H", "2i", 0.2026, 0.9961, 0.1319], ["H", "2i", 0.2119, 0.2237, 0.6481], ["H", "2i", 0.2487, 0.6899, 0.5826], ["H", "2i", 0.3226, 0.3701, 0.173], ["H", "2i", 0.366, 0.8693, 0.9162], ["H", "2i", 0.4666, 0.7852, 0.7065], ["H", "2i", 0.4628, 0.6216, 0.2188], ["H", "2i", 0.473, 0.7288, 0.5297], ["H", "2i", 0.4817, 0.858, 0.1031], ["O", "2i", 0.0745, 0.2613, 0.3651], ["O", "2i", 0.2276, 0.8097, 0.3059], ["O", "2i", 0.3675, 0.9929, 0.7712], ["N", "2i", 0.0055, 0.5466, 0.3009], ["N", "2i", 0.17, 0.0394, 0.3363], ["N", "2i", 0.1926, 0.6244, 0.8658], ["N", "2i", 0.3071, 0.9027, 0.5381], ["N", "2i", 0.3875, 0.8119, 0.0076]], "relaxed_in": "r²SCAN+rVV10", "starting_structure": "a measured one from the Crystallography Open Database"}, "values": {"r²SCAN_gap_without_the_coupling_eV": 3.16, "r²SCAN_gap_with_the_coupling_eV": 3.16, "valence_top_at": "near k = (0.46, −0.38, 0)", "conduction_bottom_at": "near k = (−0.54, 0.04, 0.25)", "valence_spin_splitting_meV": 0, "valence_spin_splitting_coefficient_α_eV_Å": 0, "conduction_spin_splitting_meV": 0, "conduction_spin_splitting_coefficient_α_eV_Å": 0}, "ground_state": {"method": "r²SCAN+rVV10", "program": "dft", "energy_above_hull_meV_per_atom": 133, "magnetic_order": "none"}, "notes_on_the_results": {"notes": ["Without the coupling, neither edge is a threefold level that lies clear of the other bands, so no split-off energy is given.", "The remaining notes are on the crystal's structure and ground state.", "Its volume ends 6% smaller than in the measured structure from which it began. The calculation leaves out thermal and zero-point expansion."]}, "run_times": {"this_property": ["r²SCAN single point, 2 runs (68 atoms): 14 s (24 k-points) and 28 s (80 k-points) on 16 vCPUs (Intel Xeon).", "r²SCAN single point with band energies, 3 runs (68 atoms, 24 k-points): from 16 s (bands at 15 k-points) to 52 s (bands at 69 k-points) on 16 vCPUs (Intel Xeon), summing to 1.9 min.", "r²SCAN+SOC single point with band energies (68 atoms, 24 k-points, with a search for the band edges over many further k-points): 34 s on 16 vCPUs (Intel Xeon).", "Together these used 51 vCPU-minutes."]}}